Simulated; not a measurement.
{"formula": "Ba4Rh3C5", "space_group": "C2/m", "property": "orbital make-up of the electronic states", "method": {"name": "r²SCAN, with Löwdin's projections of the states", "program": "our DFT code", "known_error": "In our tests on 61 crystals, our DFT code and VASP agreed within 0.05 eV on a centre and 1 point on a share nine times in ten, but another choice of orbitals often changes a share by 10 to 60% of itself, and typically moves a centre by 0.1 eV, or by 0.3 for an early metal's d and 0.7 for a metal's p."}, "notes": ["Our DFT code projects the states on free atoms' orbitals, made orthogonal by Löwdin's method, and our own script averages over energy, so counts and shares are approximate.", "A shell's centre is the mean energy of the middle 80% of its filled states, over all its element's atoms, and its marks are the means around their 10% and 90% points. Its count includes its share of the bonds, so a formally empty shell has one too.", "Energies are from the Fermi level, and states are counted down to −12 eV, or −17 for Ba 5p and C 2p. A shell may have gaps between its marks, so its centre is a mean and needn't be a level. Weight in a distant band can pull a mark far out, and the centre too.", "Densities of states are of both spins, and are converged to about 5%, except beside narrow peaks and in dips. Those at the Fermi level are averaged over about 0.1 eV, so beside a steep edge they take in its tail.", "The rest of the states lies in shells that aren't named, such as most elements' outer s, or in no orbital, as between the atoms. Most metals' empty p shells aren't projected on, so their neighbours' counts and shares take in part of that weight.", "The empty d shell of Ba is projected on for the shares, and not for the counts.", "The d shell of Ba is wide enough to take in part of the neighbours' states, so its weight at the Fermi level can be too high.", "These states are calculated without spin–orbit coupling, which would split Ba 5p."], "values": {"filled_shells": {"Ba 5p": {"electrons_per_atom": 6.0, "centre_eV": -13.86, "lower_mark_eV": -14.4, "upper_mark_eV": -13.1}, "Rh 4d": {"electrons_per_atom": 8.4, "centre_eV": -2.25, "lower_mark_eV": -5.0, "upper_mark_eV": -0.9}, "C 2p": {"electrons_per_atom": 3.4, "centre_eV": -4.46, "lower_mark_eV": -9.9, "upper_mark_eV": -1.9}}, "states_at_the_fermi_level_per_eV_per_atom": 0.37, "mean_states_per_eV_per_atom_in_ranges_from_the_fermi_level": {"−1.5 to 0 eV": 0.51, "−0.3 to 0 eV": 0.31, "0 to 0.3 eV": 0.4, "0 to 1.5 eV": 0.47}, "shares_at_the_fermi_level_percent": {"Rh 4d": 37, "C 2p": 26, "Ba 5d": 23, "the rest": 15}, "states_at_the_fermi_level_per_eV_per_atom_of_its_element": {"Ba 5d": 0.25, "Rh 4d": 0.54, "C 2p": 0.23}}, "structure": {"cell": {"a": 11.973, "b": 4.136, "c": 10.933, "beta": 109.01}, "sites": [["Ba", "4i", 0.0949, 0, 0.3922], ["Ba", "4i", 0.2505, 0, 0.8448], ["Rh", "2a", 0, 0, 0], ["Rh", "4i", 0.4616, 0, 0.1609], ["C", "2b", 0, 0.5, 0], ["C", "4i", 0.3397, 0, 0.3891], ["C", "4i", 0.399, 0, 0.3102]], "relaxed_in": "r²SCAN", "starting_structure": "a calculated one from the Alexandria database"}, "ground_state": {"method": "r²SCAN", "program": "our DFT code", "energy_above_hull_meV_per_atom": 0, "magnetic_order": "none"}, "notes_on_the_results": {"notes": ["Within 1.5 eV of the Fermi level the density of states, per eV and atom and averaged over about 0.1 eV, is highest (1.25) at −1.25 eV. It stays above half of that from −1.43 to −1.12 eV. Within 1.5 eV of the Fermi level it is lowest (0.21) at +0.50 eV."]}, "run_times": {"this_property": ["Our DFT code, r²SCAN single point with density of states, 2 runs (12 atoms, 9×9×9 k-mesh, 17×17×17 k-mesh for the density of states): 2.5 to 2.7 min each on 16 vCPUs (AMD EPYC).", "Of these, the runs added for the analysis of the shells (methods run: r²SCAN) used 40 vCPU-minutes.", "Of these, the runs added for the analysis of the Fermi level (methods run: r²SCAN) used 43 vCPU-minutes.", "A calculation may also rest on runs that weren't added for it."]}}